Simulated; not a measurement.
{"formula": "SrRhSb", "space_group": "P2_1/c", "property": "orbital make-up of the electronic states", "method": {"name": "r²SCAN+rVV10, with Löwdin's projections of the states", "program": "our DFT code", "known_error": "In our tests on 61 crystals, our DFT code and VASP agreed within 0.05 eV on a centre and 1 point on a share nine times in ten, but another choice of orbitals often changes a share by 10 to 60% of itself, and typically moves a centre by 0.1 eV, or by 0.3 for an early metal's d and 0.7 for a metal's p."}, "notes": ["Our DFT code projects the states on free atoms' orbitals, made orthogonal by Löwdin's method, and our own script averages over energy, so counts and shares are approximate.", "A shell's centre is the mean energy of the middle 80% of its filled states, over all its element's atoms, and its marks are the means around their 10% and 90% points. Its count includes its share of the bonds, so a formally empty shell has one too.", "Energies are from the Fermi level, and states are counted down to −12 eV, or −17 for Sb 5s and Sb 5p. A shell may have gaps between its marks, so its centre is a mean and needn't be a level. Weight in a distant band can pull a mark far out, and the centre too.", "Densities of states are of both spins, and are converged to about 5%, except beside narrow peaks and in dips. Those at the Fermi level are averaged over about 0.1 eV, so beside a steep edge they take in its tail.", "The rest of the states lies in shells that aren't named, such as most elements' outer s, or in no orbital, as between the atoms. Most metals' empty p shells aren't projected on, so their neighbours' counts and shares take in part of that weight.", "The empty d shell of Sr is projected on for the shares, and not for the counts.", "The d shell of Sr is wide enough to take in part of the neighbours' states, so its weight at the Fermi level can be too high.", "These states are calculated without spin–orbit coupling, which would split Sb 5p."], "values": {"filled_shells": {"Rh 4d": {"electrons_per_atom": 8.7, "centre_eV": -2.29, "lower_mark_eV": -4.2, "upper_mark_eV": -1.1}, "Sb 5s": {"electrons_per_atom": 1.7, "centre_eV": -9.95, "lower_mark_eV": -10.6, "upper_mark_eV": -6.4}, "Sb 5p": {"electrons_per_atom": 3.8, "centre_eV": -3.28, "lower_mark_eV": -4.8, "upper_mark_eV": -0.9}}, "states_at_the_fermi_level_per_eV_per_atom": 0.25, "mean_states_per_eV_per_atom_in_ranges_from_the_fermi_level": {"−1.5 to 0 eV": 0.6, "−0.3 to 0 eV": 0.21, "0 to 0.3 eV": 0.24, "0 to 1.5 eV": 0.45}, "shares_at_the_fermi_level_percent": {"Rh 4d": 36, "Sb 5p": 30, "Sr 4d": 20, "Sb 5s": 3, "the rest": 11}, "states_at_the_fermi_level_per_eV_per_atom_of_its_element": {"Sr 4d": 0.15, "Rh 4d": 0.27, "Sb 5s": 0.02, "Sb 5p": 0.23}}, "structure": {"cell": {"a": 6.576, "b": 6.659, "c": 8.26, "beta": 121.79}, "sites": [["Sr", "4e", 0.2089, 0.1382, 0.4084], ["Rh", "4e", 0.3748, 0.5975, 0.3194], ["Sb", "4e", 0.2593, 0.6336, 0.569]], "relaxed_in": "r²SCAN+rVV10", "starting_structure": "a calculated one from the Alexandria database"}, "ground_state": {"method": "r²SCAN+rVV10", "program": "our DFT code", "energy_above_hull_meV_per_atom": 4, "magnetic_order": "none"}, "notes_on_the_results": {"notes": ["Within 1.5 eV of the Fermi level the density of states, per eV and atom and averaged over about 0.1 eV, is highest (1.19) at the lower end of that range. Within 1.5 eV of the Fermi level it is lowest (0.20) at −0.15 eV."]}, "run_times": {"this_property": ["Our DFT code, r²SCAN+rVV10 single point with density of states, 2 runs (12 atoms, 180 k-points, 1,100-point k-mesh for the density of states): 53 to 83 s each on 16 vCPUs.", "Of these, the runs added for the analysis of the shells (methods run: r²SCAN+rVV10) used 22 vCPU-minutes.", "Of these, the runs added for the analysis of the Fermi level (methods run: r²SCAN+rVV10) used 14 vCPU-minutes.", "A calculation may also rest on runs that weren't added for it."]}}